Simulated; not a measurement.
{"formula": "LaGaSb2", "space_group": "P6/mmm", "property": "Mössbauer parameters", "of": {"nucleus": "121Sb"}, "method": {"name": "r²SCAN+rVV10", "program": "dft", "known_error": "In our tests its isomer shifts missed 16 measured ones by 0.5 mm/s on average, and its quadrupole couplings missed 83 measured ones of various elements, three of them Sb's, by 10% in the median."}, "notes": ["The parameters are for atoms at rest. Velocities are for the γ ray of 37.13 keV. The coupling is eQVzz, for the ground level's tabulated quadrupole moment Q of −543 mb (Stone, IAEA, INDC(NDS)-0833, 2021). A site's number counts its element's sites in the structure's order.", "The isomer shift is against InSb, from the density at the nucleus by a straight line that is fitted to the measured shifts of 16 sites. In our tests that line put InSb itself at +0.47 mm/s, and not at zero. How well it ranks similar crystals hasn't been tested.", "Spin–orbit coupling is left out, which can move the gradients at and beside Sb. In our tests it moved some heavy elements' by next to nothing, and Bi's in Bi₂Se₃ by over half."], "caution": "Some of these results are doubtful; see the notes after them.", "structure": {"cell": {"a": 13.395, "c": 4.217}, "sites": [["La", "6l", 0.2263, 0.4526, 0], ["Ga", "6j", 0.1839, 0, 0], ["Sb", "1b", 0, 0, 0.5], ["Sb", "2d", "1/3", "2/3", 0.5], ["Sb", "3f", 0.5, 0, 0], ["Sb", "6k", 0.329, 0, 0.5]], "relaxed_in": "r²SCAN+rVV10", "starting_structure": "a guess, made by putting other elements into another crystal's structure, and relaxing or resizing it with learned potentials"}, "values": {"sites": {"Sb1": {"isomer_shift_mm_per_s": -2.86, "quadrupole_coupling_mm_per_s": -4.68, "Vzz_1e21_V_per_m2": 10.7, "asymmetry": 0, "Vzz_axis": "along c"}, "Sb2": {"isomer_shift_mm_per_s": 1.07, "quadrupole_coupling_mm_per_s": -0.32, "Vzz_1e21_V_per_m2": 0.72, "asymmetry": 0, "Vzz_axis": "along c"}, "Sb3": {"isomer_shift_mm_per_s": -1.53, "quadrupole_coupling_mm_per_s": 21.28, "Vzz_1e21_V_per_m2": -48.5, "asymmetry": 0.36, "Vzz_axis": "at right angles to c"}, "Sb4": {"isomer_shift_mm_per_s": -0.07, "quadrupole_coupling_mm_per_s": 15.53, "Vzz_1e21_V_per_m2": -35.4, "asymmetry": 0.31, "Vzz_axis": "at right angles to c"}}, "mean_isomer_shift_mm_per_s": -0.48}, "ground_state": {"method": "r²SCAN+rVV10", "program": "dft", "energy_above_hull_meV_per_atom": 37, "magnetic_order": "none"}, "notes_on_the_results": {"notes": ["At Sb2, a coarser mesh of k-points changes the quadrupole coupling by 0.07 mm/s.", "By Löwdin's projections, Sb1's valence shell holds 1.70 s and 2.95 p electrons, of which the p orbital along the axis of Vzz holds 0.90 electrons, and the two across it 1.02 each on average; Sb3's valence shell holds 1.68 s and 3.31 p electrons, of which the p orbital along the axis of Vzz holds 1.40 electrons, and the two across it 0.96 each on average; Sb4's valence shell holds 1.55 s and 3.46 p electrons, of which the p orbital along the axis of Vzz holds 1.38 electrons, and the two across it 1.04 each on average. These counts move charge from anions to cations, so they compare only between sites with like neighbours, and to about 0.03 electron. In our tests such counts followed large changes of a gradient, but not always those of about 10%. In a few test crystals an s electron was worth about −19 mm/s of shift, and a p electron +1."]}, "run_times": {"this_property": ["r²SCAN+rVV10 single point with electric field gradients, 2 runs (24 atoms): 26 s (375 k-points) and 45 s (192 k-points) on 16 vCPUs.", "r²SCAN+rVV10 single point (24 atoms, 192 k-points): 38 s on 16 vCPUs (Intel Xeon).", "Together these used 29 vCPU-minutes."]}}